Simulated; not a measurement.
{"formula": "NaAuS2", "space_group": "P2_1/c", "property": "orbital make-up of the electronic states", "method": {"name": "r²SCAN, with Löwdin's projections of the states", "program": "our DFT code", "known_error": "In our tests on 61 crystals, our DFT code and VASP agreed within 0.05 eV on a centre and 1 point on a share nine times in ten, but another choice of orbitals often changes a share by 10 to 60% of itself, and typically moves a centre by 0.1 eV, or by 0.3 for an early metal's d and 0.7 for a metal's p."}, "notes": ["Our DFT code projects the states on free atoms' orbitals, made orthogonal by Löwdin's method, and our own script averages over energy, so counts and shares are approximate.", "A shell's centre is the mean energy of the middle 80% of its filled states, over all its element's atoms, and its marks are the means around their 10% and 90% points. Its count includes its share of the bonds, so a formally empty shell has one too.", "Energies are from the valence-band top, and states are counted down to −12 eV, or −17 for S 3p. A shell may have gaps between its marks, so its centre is a mean and needn't be a level. Weight in a distant band can pull a mark far out, and the centre too.", "The shares of the highest filled and the lowest empty state are means over any states that are degenerate with them. Those within 0.3 eV can differ, since a flatter band nearby can outweigh that state.", "The rest of the states lies in shells that aren't named, such as most elements' outer s, or in no orbital, as between the atoms. Most metals' empty p shells aren't projected on, so their neighbours' counts and shares take in part of that weight.", "These states are calculated without spin–orbit coupling, which would split Au 5d.", "The remaining notes are on the crystal's structure and ground state.", "The gap in r²SCAN is typically 20 to 30% too narrow, by our tests."], "values": {"filled_shells": {"Au 5d": {"electrons_per_atom": 9.1, "centre_eV": -4.12, "lower_mark_eV": -5.8, "upper_mark_eV": -1.9}, "S 3p": {"electrons_per_atom": 4.8, "centre_eV": -2.15, "lower_mark_eV": -5.5, "upper_mark_eV": -0.3}}, "shares_within_0.3_eV_of_the_valence_band_top_percent": {"S 3p": 84, "Au 5d": 13, "the rest": 2}, "shares_within_0.3_eV_of_the_conduction_band_bottom_percent": {"S 3p": 63, "Au 5d": 26, "the rest": 12}, "shares_of_the_highest_filled_state_percent": {"S 3p": 88, "Au 5d": 11, "the rest": 1}, "shares_of_the_lowest_empty_state_percent": {"S 3p": 63, "Au 5d": 26, "the rest": 11}}, "structure": {"cell": {"a": 6.633, "b": 8.151, "c": 6.493, "beta": 103.69}, "sites": [["Na", "4e", 0.2305, 0.1308, 0.0094], ["Au", "4e", 0.2844, 0.6309, 0.997], ["S", "4e", 0.0876, 0.675, 0.2574], ["S", "4e", 0.4808, 0.0733, 0.7133]], "relaxed_in": "r²SCAN", "starting_structure": "a calculated one from the Alexandria database"}, "ground_state": {"method": "r²SCAN", "program": "our DFT code", "energy_above_hull_meV_per_atom": 0, "magnetic_order": "none"}, "run_times": {"this_property": ["Our DFT code, r²SCAN single point with density of states (16 atoms, 48 k-points, 567-point k-mesh for the density of states): 49 s on 16 vCPUs (Intel Xeon)."]}}